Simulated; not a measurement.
{"formula": "SrPb2Br6·5H2O", "space_group": "C2/c", "property": "electric field gradients and quadrupole couplings", "method": {"name": "r²SCAN", "program": "dft", "known_error": "In our tests on 74 crystals, 83 quadrupole couplings of various elements lay typically 10% from the measured ones, and within 25% four times in five, though small ones can be far off."}, "notes": ["The gradients are for atoms at rest. Vzz is the tensor's principal value of largest size. A coupling is the size of eQVzz/h, for the isotope's tabulated quadrupole moment Q (Stone, IAEA, INDC(NDS)-0833, 2021). A site's number counts its element's sites in the structure's order.", "Spin–orbit coupling is left out, which can move the gradients at and beside Pb. In our tests it moved some heavy elements' by next to nothing, and Bi's in Bi₂Se₃ by over half.", "We haven't compared a gradient at Pb with measurement, so the known error doesn't cover it.", "Our tests had no ²H. Where water or a CH₃, NH₃ or NH₄ group turns, a measured coupling is an average, and can be far smaller.", "The remaining notes are on the crystal's structure and ground state.", "The gap in r²SCAN is typically 20 to 30% too narrow, by our tests.", "With spin–orbit coupling a gap in r²SCAN is usually too narrow, so it needn't be nearer the real one than the gap without."], "caution": "Some of these results are doubtful; see the notes after them.", "values": {"sites": {"Sr": {"Vzz_1e21_V_per_m2": 2.93, "asymmetry": 0.58, "isotope": "87Sr", "quadrupole_coupling_size_MHz": 21.6, "highest_NQR_line_MHz": 3.5}, "Pb": {"Vzz_1e21_V_per_m2": 5.73, "asymmetry": 0.5}, "O1": {"Vzz_1e21_V_per_m2": -15.0, "asymmetry": 0.75, "isotope": "17O", "quadrupole_coupling_size_MHz": 9.3, "highest_NQR_line_MHz": 2.56}, "O2": {"Vzz_1e21_V_per_m2": -13.9, "asymmetry": 0.8, "isotope": "17O", "quadrupole_coupling_size_MHz": 8.61, "highest_NQR_line_MHz": 2.35}, "O3": {"Vzz_1e21_V_per_m2": -14.2, "asymmetry": 0.8, "isotope": "17O", "quadrupole_coupling_size_MHz": 8.81, "highest_NQR_line_MHz": 2.41}, "H1": {"Vzz_1e21_V_per_m2": 3.92, "asymmetry": 0.13, "isotope": "2H", "quadrupole_coupling_size_MHz": 0.271, "highest_NQR_line_MHz": 0.212}, "H2": {"Vzz_1e21_V_per_m2": 3.9, "asymmetry": 0.11, "isotope": "2H", "quadrupole_coupling_size_MHz": 0.269, "highest_NQR_line_MHz": 0.21}, "H3": {"Vzz_1e21_V_per_m2": 3.79, "asymmetry": 0.11, "isotope": "2H", "quadrupole_coupling_size_MHz": 0.262, "highest_NQR_line_MHz": 0.204}, "H4": {"Vzz_1e21_V_per_m2": 3.76, "asymmetry": 0.12, "isotope": "2H", "quadrupole_coupling_size_MHz": 0.26, "highest_NQR_line_MHz": 0.203}, "H5": {"Vzz_1e21_V_per_m2": 3.99, "asymmetry": 0.11, "isotope": "2H", "quadrupole_coupling_size_MHz": 0.276, "highest_NQR_line_MHz": 0.214}, "Br1": {"Vzz_1e21_V_per_m2": -7.5, "asymmetry": 0.82, "Vzz_axis": "along b", "isotope": "79Br", "quadrupole_coupling_size_MHz": 56.0, "highest_NQR_line_MHz": 30.9}, "Br2": {"Vzz_1e21_V_per_m2": 9.93, "asymmetry": 0.65, "Vzz_axis": "at 73° to the line to its nearest atom, an H", "isotope": "79Br", "quadrupole_coupling_size_MHz": 74.1, "highest_NQR_line_MHz": 39.6}, "Br3": {"Vzz_1e21_V_per_m2": 8.64, "asymmetry": 0.34, "Vzz_axis": "at 87° to the line to its nearest atom, an H", "isotope": "79Br", "quadrupole_coupling_size_MHz": 64.5, "highest_NQR_line_MHz": 32.9}}}, "structure": {"cell": {"a": 15.309, "b": 12.35, "c": 9.315, "beta": 114.67}, "sites": [["Sr", "4e", 0, 0.0128, 0.25], ["Pb", "8f", 0.1425, 0.4127, 0.9718], ["O", "4e", 0, 0.2169, 0.25], ["O", "8f", 0.0705, 0.0891, 0.5597], ["O", "8f", 0.1743, 0.076, 0.3112], ["H", "8f", 0.0548, 0.2644, 0.2731], ["H", "8f", 0.0524, 0.1652, 0.5491], ["H", "8f", 0.1405, 0.0915, 0.6128], ["H", "8f", 0.1796, 0.1123, 0.2222], ["H", "8f", 0.2095, 0.1215, 0.402], ["Br", "8f", 0.0668, 0.3712, 0.6077], ["Br", "8f", 0.1469, 0.1657, 0.9664], ["Br", "8f", 0.1935, 0.3688, 0.3166]], "relaxed_in": "r²SCAN", "starting_structure": "a calculated one from the Materials Project"}, "ground_state": {"method": "r²SCAN", "program": "dft", "energy_above_hull_meV_per_atom": 0, "magnetic_order": "none"}, "notes_on_the_results": {"notes": ["By Löwdin's projections, Br1's p orbital along the axis of Vzz holds 1.87 electrons, and the two across it 1.79 each on average; Br2's p orbital along the axis of Vzz holds 1.75 electrons, and the two across it 1.85 each on average; Br3's p orbital along the axis of Vzz holds 1.76 electrons, and the two across it 1.87 each on average. These counts move charge from anions to cations, so they compare only between sites with like neighbours, and to about 0.03 electron. In our tests an imbalance of under 0.2 electron followed the gradient poorly.", "Where the asymmetry is near 1, Vzz's sign and axis say little."]}, "run_times": {"this_property": ["r²SCAN single point with electric field gradients (48 atoms, 48 k-points): 20 s on 16 vCPUs (AMD EPYC).", "r²SCAN single point (48 atoms, 48 k-points): 28 s on 16 vCPUs (AMD EPYC).", "Together these used 13 vCPU-minutes."]}}